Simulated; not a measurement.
{"material": "amorphous As₂₄Se₆₈Te₈", "nominal_atomic_percent": {"As": 24.0, "Se": 68.0, "Te": 8.0}, "how_its_cells_were_made": "A learned potential (a NEP) cooled 6 melts of about 100 atoms (starting temperature 1200 K) at 0.7 K/ps, under 0.3 GPa, and another, PET-MAD, annealed them. VASP, in r²SCAN+rVV10 without spin, then relaxed each glass's atoms and volume at 0 K. The melts were cooled under a load, which was chosen to bring six trial glasses near their measured densities. So fast a quench leaves more disorder than a real glass has, and the composition may really crystallise or unmix.", "cell": "Number 1 of 6. One cell's values scatter about the glass's.", "atoms_in_the_cell": {"As": 24, "Se": 68, "Te": 8}, "structure": {"method": "A learned potential's quench, last relaxed in r²SCAN+rVV10 by our DFT code.", "cubic_cell_side_angstrom": 14.579, "positions_angstrom": {"As": [[6.0, 3.21, 1.84], [6.82, 9.98, 11.55], [0.71, 13.65, 13.28], [3.64, 14.58, 4.68], [4.49, 9.98, 8.73], [11.13, 6.77, 12.13], [6.22, 3.56, 7.1], [0.72, 5.04, 5.35], [7.38, 12.12, 8.52], [9.93, 9.63, 0.45], [5.25, 4.1, 10.53], [14.03, 0.94, 3.9], [12.71, 11.0, 7.11], [9.23, 1.85, 0.75], [10.29, 13.24, 14.03], [3.7, 7.47, 1.14], [8.59, 11.78, 2.92], [11.45, 13.89, 2.68], [9.4, 9.38, 7.63], [10.74, 10.53, 11.6], [6.96, 1.21, 10.67], [10.19, 0.47, 9.61], [2.31, 2.76, 11.96], [13.69, 1.89, 11.81]], "Se": [[4.99, 12.31, 8.84], [1.18, 11.48, 12.33], [14.24, 13.03, 0.79], [1.65, 6.47, 2.0], [0.99, 9.9, 2.34], [4.28, 5.82, 14.04], [10.57, 7.28, 0.71], [2.41, 6.48, 4.26], [7.51, 10.55, 6.7], [4.03, 4.51, 6.75], [9.89, 14.21, 7.33], [8.27, 12.47, 0.62], [7.25, 6.4, 12.35], [13.17, 13.31, 4.3], [10.44, 4.15, 6.65], [3.89, 14.3, 13.1], [0.69, 7.89, 11.2], [12.25, 5.4, 3.23], [1.49, 12.21, 2.04], [0.15, 10.12, 6.04], [9.31, 12.46, 11.97], [11.89, 1.65, 2.96], [12.88, 5.28, 12.78], [8.14, 8.07, 10.85], [6.51, 2.95, 12.31], [12.86, 5.15, 9.11], [3.74, 2.8, 1.05], [4.17, 11.06, 3.79], [8.74, 2.39, 9.52], [10.59, 10.41, 2.6], [5.89, 13.12, 12.97], [7.55, 14.23, 7.35], [12.14, 1.73, 9.19], [11.04, 9.74, 5.88], [6.35, 5.24, 0.42], [13.82, 9.7, 3.88], [9.65, 0.93, 13.18], [10.5, 6.39, 6.03], [5.33, 1.66, 4.54], [1.64, 4.24, 10.15], [1.54, 13.16, 6.84], [6.75, 5.11, 8.92], [1.08, 1.16, 10.58], [9.46, 13.7, 4.02], [12.73, 7.19, 1.66], [7.23, 4.7, 5.19], [4.92, 1.92, 9.5], [9.05, 3.28, 4.91], [6.89, 1.35, 0.61], [12.55, 11.64, 10.48], [13.05, 14.26, 12.57], [14.18, 1.88, 6.14], [0.61, 2.76, 13.66], [6.39, 9.36, 13.85], [14.25, 6.78, 8.12], [2.07, 10.11, 8.83], [4.55, 9.36, 11.07], [8.42, 7.4, 6.65], [5.3, 12.8, 4.86], [10.91, 6.31, 9.68], [11.8, 10.52, 13.79], [5.48, 10.67, 1.91], [3.07, 0.38, 6.97], [13.6, 6.62, 5.85], [9.59, 4.22, 0.31], [2.55, 8.97, 14.29], [14.22, 4.17, 3.31], [13.05, 9.74, 9.15]], "Te": [[9.3, 4.78, 12.37], [14.45, 7.16, 13.51], [3.52, 0.27, 1.01], [13.83, 14.54, 7.74], [3.72, 3.75, 4.3], [1.51, 12.39, 9.79], [2.74, 6.45, 10.74], [4.39, 11.04, 14.05]]}}, "density": {"method": "The volume that VASP's r²SCAN+rVV10 gave after the learned potential's quench.", "known_error": "It was about 4% under the measured density in 32 chalcogenide glasses and films.", "g_per_cm3": 4.39}, "thermal_conductivity": {"method": "Calculated by the harmonic theory of Allen and Feldman, in r²SCAN+rVV10 without spin, by our plane-wave PAW DFT code. That relaxed the cell's atoms again at its volume, to 0.003 eV/Å, and found its force constants by perturbation theory, at 300 eV and Γ. They were interpolated to 4×4×4 wavevectors, with the long-ranged forces of the Born charges. A mode's diffusivity sums its couplings to the others by the heat flux, and we gave that sum's delta function a Gaussian's standard deviation of 0.35 meV, which is four spacings of the lower half of the modes. The modes have Bose–Einstein statistics, and the structure is frozen at every temperature. Anharmonicity, the long free paths of sound waves, any electrons' heat and a film's interfaces are left out.", "known_error": "It usually reads low, and it failed its check on changes. For about 35 chalcogenide glasses and films at room temperature, it gave a median of about 0.75 of the measured value, and 0.6 to 1.15 for eight in ten. Most bulk selenides read about 0.7, as did Ge₂Sb₂Te₅, the best-measured film, while one laboratory's films and two Te-rich glasses mostly read high. It followed the changes among bulk Ge–Ga–Se glasses, but among like tellurides it did worse than assuming none. Other temperatures are unchecked, and many such glasses soften or crystallise below 600 K.", "at_300_k_w_per_m_k": 0.148, "along_x_y_and_z_at_300_k_w_per_m_k": [0.142, 0.153, 0.149], "by_temperature_w_per_m_k": {"100 K": 0.136, "150 K": 0.143, "200 K": 0.146, "250 K": 0.147, "300 K": 0.148, "400 K": 0.149, "500 K": 0.15, "600 K": 0.15}}, "dielectric_response": {"method": "Perturbation theory in r²SCAN+rVV10 by our DFT code, on one shifted k-point, with the ions' part from the harmonic modes at Γ. One soft mode can dominate that part in a cell.", "known_error": "These weren't checked against measurements, and defect levels in a quenched cell's gap can inflate them. In 99 chalcogenide cells the electronic constant was a median 6% above that of a method in VASP, and the static one 9%.", "electronic_dielectric_constant": 8.79, "static_dielectric_constant": 12.9, "mean_born_charges_e": {"As": 1.7, "Se": -0.81, "Te": 1.8}}, "run_times": ["r²SCAN+rVV10 relaxation, perturbation theory with a field and Allen–Feldman sums in our DFT code (100 atoms): 1,248 s on 16 vCPUs (AMD EPYC)."]}